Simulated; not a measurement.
{"property": "formation energy and charge levels of a defect in a 2D semiconductor or insulator", "host": "monolayer GaS (GaSe type)", "formula": "GaS", "defect": "Ta on a site of Ga", "symbol": "Ta_Ga", "series": ["Atoms on a site of Ga, in monolayer GaS, with what is put in changing", "Monolayers with Ta on the site of a cation, with the host changing"], "method": "Plane-wave PAW DFT in our DFT code, on a free-standing monolayer that repeats only in its plane, with no symmetry and no vibrations. r²SCAN+rVV10 made 92 rough relaxations in a cell of 48 sites at one k-point, from different sites, remade bonds, random moves and net spins, and from the lowest neutral shapes among 120 relaxations in a learned potential. The search had no starts from the learned potential PET-MAD. In 3,051 other cases its starts gave a neutral form over 0.1 eV (4% of a typical gap) below the other first starts' in 1.0%, and such a form of another defect in 2.4%. That test covered only neutral states. r²SCAN+rVV10 relaxed the lowest few at each charge in the main cell of 144 sites at Γ, and HSE06, which has no dispersion here, relaxed the lowest few of those, and each charge's shape at the next. r²SCAN+rVV10 also tried HSE06's lowest. rev-vdW-DF2 relaxed only r²SCAN+rVV10's lowest, or failing that HSE06's. Each of these three functionals has its own lattice, which is held. Forces were brought under 0.025 eV/Å. The charges from −2 to +2 were tried. The screened hybrid is a single point on HSE06's structure. It is r²SCAN with a share of exact exchange that follows the sheet's calculated screening, from 15% at short range to 100% at long range. Spin–orbit coupling is only in the values that name it, which are single points with any moment along the normal. Each listed charge's lowest state in the main cell was tested by our DFT code's search for lower electronic states. A charged cell is corrected to a lone defect by our own form of the dielectric-slab correction (after Komsa and others, Phys. Rev. X 4, 031044), with r²SCAN+rVV10's static polarisabilities and the far atoms' potentials.", "lab_check_and_known_error": "This kind missed its lab check for levels, sites and ionisation energies, and passed it for the type of doping. The levels were measured by tunnelling in Mo and W dichalcogenides on substrates, while these sheets are free, and are themselves uncertain by 0.1 to 0.35 eV. With spin–orbit shifts added, HSE06's one-electron levels missed 21 measured depths by 0.30 eV on average (14% of the gap, against a mark of 10%), mostly by being shallower, and ordered 87% of clearly different pairs rightly. Its charge transition levels missed 12 by 0.29 eV (15%), the screened hybrid's by 0.27 (14%), and both ordered only 55% rightly. HSE06 had the measured type of doping in 24 of 26 cases, and the site, shape or spin in 10 of 14, some of them measured on thicker crystals, and two hosts' ionisation energies missed by 3% on average. Before doubtful measurements were set aside those were 25 of 29, 10 of 15 and, for three hosts, 6%. No formation energy was checked against a measurement. In r²SCAN+rVV10, and mostly in Mo and W dichalcogenides, a cell about twice as large moved formation energies and levels by 0.02 eV on average (under 1% of the mean energy or gap), though a shallow carrier's can move by 0.2. In that functional VASP repeated 49 formation energies to 0.02 eV on average (0.7% of their mean size), and 99 levels to under 0.01 eV (0.3% of the gap). In 59 cases from across this kind, a search with three times the starts found an HSE06 state that was over 0.1 eV lower (4% of a typical gap) at 10 of 195 charges, by up to 0.85 eV, though at none in a Mo or W dichalcogenide.", "definitions": "A defect counts as named while its guests stay near their sites and no other atom leaves its own by most of a bond. Other defects of the same atoms, such as swaps, weren't searched in full. Charge transition levels are thermodynamic, between the lowest shapes and spins found at each charge, and include the weakly screened energy of charging a sheet in vacuum. Of the band gaps, only the screened hybrid's and G₀W₀'s have that energy too, so a level just beyond another method's edge (a negative depth) can be inside a free sheet's gap. The screened hybrid's depths can be a few tenths of an eV too large, as its gap is mostly wider than G₀W₀'s and lacks spin–orbit coupling. A substrate or a dielectric would narrow the gap, and make donors and acceptors shallower. A carrier spreads over the cell if its mean weight on the outer half of the atoms is over 60% of that on all. A charge that is only such a carrier isn't counted, and a method that doesn't hold a charge has no value for its levels. A defect that is positive at mid-gap acts as a donor, and one that is negative as an acceptor, while a neutral one may still be a deep trap. There two charges are given where a level lies within 0.1 eV, and a neutral defect's spread carrier counts as given up. The screening length is 2π times the in-plane polarisability. One-electron levels are Kohn–Sham eigenvalues above that method's valence band, aligned by the far atoms with no charge correction. They're among the ten bands on either side of the last filled one, less those that spread over the cell. Without spin or spin–orbit coupling each holds two electrons. HSE06's solid reservoirs have r²SCAN+rVV10's cells, which are scaled to its own minimum unless they hold layers, chains or molecules. In a limit that is rich in one of the host's elements, the monolayer sets the other's, and no further compound is considered. A method in which the monolayer is unstable against its elements has no such limits. Heights count from the bent sheet, and nearest atoms are in Å from the defect's middle, with z along the normal. Moments are Hirshfeld's. A small v is a vacancy.", "notes": ["Ta_Ga(-1) has another spin within 0.05 eV in HSE06, so its spin is undecided.", "Ta_Ga(-2) ended with other moments in r²SCAN+rVV10 with spin–orbit coupling than it started with.", "At the charge -2 the atoms ended as another defect than HSE06's, or didn't settle, in rev-vdW-DF2, so those values are left out.", "In the screened hybrid the charge +2 is stable over less than 0.15 eV, which is within the method's error."], "host_values": {"lattice_constants_Å": {"HSE06": [3.598], "r²SCAN+rVV10": [3.577], "rev-vdW-DF2": [3.61]}, "bonds_in_HSE06_Å": {"Ga–S": [2.33], "Ga–Ga": [2.46]}, "band_gap_eV": {"HSE06": 3.24, "screened hybrid": 4.29, "r²SCAN+rVV10": 2.81, "rev-vdW-DF2": 2.43, "r²SCAN+rVV10 with spin–orbit coupling": 2.8, "G₀W₀ from r²SCAN, on HSE06's structure": 4.25}, "valence_band_from_the_vacuum_eV": {"HSE06": -6.78, "screened hybrid": -7.34, "r²SCAN+rVV10": -6.49, "rev-vdW-DF2": -6.45, "r²SCAN+rVV10 with spin–orbit coupling": -6.49}, "static_screening_length_in_r²SCAN+rVV10_Å": 32.8, "carriers_trapped_by_the_perfect_sheet": {"about": "In the same cells and methods, the sheet with no defect was searched for a pair of holes or of electrons that traps itself, from joined atoms and broken bonds, and in HSE06 for a single carrier, from a few distortions. A positive depth means that they are lower trapped than in the band, and a negative one that the state is metastable. No barrier to trapping was calculated, and none of this was checked against a measurement.", "states": [{"carriers": "two electrons", "structure_in_HSE06": "Of the host's atoms, these have drawn together: Ga–Ga from 4.36 to 2.71 Å. Of the host's atoms, these have drawn apart: Ga–S from 2.33 to 3.26 Å and Ga–S from 2.33 to 3.27 Å.", "transition": "(0/-2)", "below_the_conduction_band_eV": {"HSE06": -0.64, "screened hybrid": -0.13, "r²SCAN+rVV10": -0.77}}, {"carriers": "a hole", "structure_in_HSE06": "No bond is made or broken. The largest moment is 0.12 μB, on Ga.", "transition": "(+1/0)", "above_the_valence_band_eV": {"HSE06": -0.27, "screened hybrid": 0.25}}, {"carriers": "two holes", "structure_in_HSE06": "Of the host's atoms, these have drawn apart: Ga–Ga from 2.46 to 4.32 Å.", "transition": "(+2/0)", "above_the_valence_band_eV": {"HSE06": -0.43, "screened hybrid": 0.01, "r²SCAN+rVV10": -0.83}}]}, "formation_energy_eV_per_formula_unit": {"HSE06": -1.55, "r²SCAN+rVV10": -1.46, "rev-vdW-DF2": -1.28}}, "formation_energy_when_neutral_eV": {"from bcc Ta and solid Ga (Cmce)": {"HSE06": 2.29, "r²SCAN+rVV10": 2.39, "rev-vdW-DF2": 2.41}, "on the two limits": "They are lower bounds, since a guest's own compounds with the host's elements may form first, which can raise them by several eV.", "Ga-rich, with Ta from bcc Ta": {"HSE06": 2.29, "r²SCAN+rVV10": 2.39, "rev-vdW-DF2": 2.41}, "S-rich, with Ta from bcc Ta": {"HSE06": 0.74, "r²SCAN+rVV10": 0.92, "rev-vdW-DF2": 1.13}}, "charge_with_the_Fermi_level_at_mid_gap": {"HSE06": "0", "screened hybrid": "0", "r²SCAN+rVV10": "0", "rev-vdW-DF2": "0"}, "charges_stable_within_the_gap": {"HSE06": [1, 0, -1], "screened hybrid": [2, 1, 0, -1, -2]}, "charge_transition_levels": [{"transition": "(+2/+1)", "caution": "Some of these results are doubtful; see the notes after them.", "from_the_vacuum_eV": {"HSE06": -6.79, "screened hybrid": -6.9, "r²SCAN+rVV10": -6.77, "rev-vdW-DF2": -6.66, "r²SCAN+rVV10 with spin–orbit coupling": -6.77}, "above_the_valence_band_eV": {"HSE06": -0.01, "screened hybrid": 0.44, "r²SCAN+rVV10": -0.28, "rev-vdW-DF2": -0.22, "r²SCAN+rVV10 with spin–orbit coupling": -0.28}, "below_the_conduction_band_eV": {"HSE06": 3.25, "screened hybrid": 3.85, "r²SCAN+rVV10": 3.08, "rev-vdW-DF2": 2.65, "r²SCAN+rVV10 with spin–orbit coupling": 3.08}, "notes_on_the_results": {"caution": ["In the screened hybrid the perfect sheet's own level for trapped holes is deeper than this one or within 0.2 eV of it, so in this step the defect holds them little better, if at all."]}}, {"transition": "(+1/0)", "from_the_vacuum_eV": {"HSE06": -5.6, "screened hybrid": -5.71, "r²SCAN+rVV10": -5.61, "rev-vdW-DF2": -5.56, "r²SCAN+rVV10 with spin–orbit coupling": -5.6}, "above_the_valence_band_eV": {"HSE06": 1.17, "screened hybrid": 1.62, "r²SCAN+rVV10": 0.89, "rev-vdW-DF2": 0.88, "r²SCAN+rVV10 with spin–orbit coupling": 0.89}, "below_the_conduction_band_eV": {"HSE06": 2.06, "screened hybrid": 2.67, "r²SCAN+rVV10": 1.92, "rev-vdW-DF2": 1.55, "r²SCAN+rVV10 with spin–orbit coupling": 1.91}}, {"transition": "(0/-1)", "from_the_vacuum_eV": {"HSE06": -3.97, "screened hybrid": -3.9, "r²SCAN+rVV10": -4.04, "rev-vdW-DF2": -4.47, "r²SCAN+rVV10 with spin–orbit coupling": -4.05}, "above_the_valence_band_eV": {"HSE06": 2.8, "screened hybrid": 3.44, "r²SCAN+rVV10": 2.45, "rev-vdW-DF2": 1.97, "r²SCAN+rVV10 with spin–orbit coupling": 2.44}, "below_the_conduction_band_eV": {"HSE06": 0.43, "screened hybrid": 0.85, "r²SCAN+rVV10": 0.36, "rev-vdW-DF2": 0.46, "r²SCAN+rVV10 with spin–orbit coupling": 0.36}}, {"transition": "(-1/-2)", "caution": "Some of these results are doubtful; see the notes after them.", "from_the_vacuum_eV": {"HSE06": -3.44, "screened hybrid": -3.46, "r²SCAN+rVV10": -3.43, "r²SCAN+rVV10 with spin–orbit coupling": -3.47}, "above_the_valence_band_eV": {"HSE06": 3.34, "screened hybrid": 3.88, "r²SCAN+rVV10": 3.07, "r²SCAN+rVV10 with spin–orbit coupling": 3.02}, "below_the_conduction_band_eV": {"HSE06": -0.1, "screened hybrid": 0.41, "r²SCAN+rVV10": -0.26, "r²SCAN+rVV10 with spin–orbit coupling": -0.22}, "notes_on_the_results": {"caution": ["At the charge -2 the same atoms were 1.1 eV lower as another defect, in r²SCAN+rVV10's rough search, though against the neutral state the counted one then gained most of that in the main cell."]}}], "agreement_of_the_methods": "HSE06, r²SCAN+rVV10 and rev-vdW-DF2 agree on the sign of the formation energy from the elements, and span 0.12 eV, or 5% of the largest. HSE06, screened hybrid, r²SCAN+rVV10 and rev-vdW-DF2 agree on its charge at mid-gap. From the vacuum, the 4 functionals' (+2/+1) levels span 0.24 eV, or 7% of HSE06's gap. From the vacuum, the 4 functionals' (+1/0) levels span 0.15 eV, or 5% of HSE06's gap. From the vacuum, the 4 functionals' (0/-1) levels span 0.57 eV, or 18% of HSE06's gap. From the vacuum, the 3 functionals' (-1/-2) levels span 0.03 eV, or 1% of HSE06's gap.", "states": [{"charge": 2, "method": "HSE06", "net_spin_μB": 0, "structure": "One Ta lies 0.44 Å outwards from a site of Ga, with 3 S at 2.26 Å and 1 Ga at 2.73 Å.", "Bader_charges_e": ["Ta +1.79"], "one_electron_levels_in_the_gap_eV": {"HSE06": ["1.58 (×2): empty, 50% on Ta, 30% on S, 21% on Ga", "2.16 (×2): empty, 39% on S, 35% on Ta, 26% on Ga", "2.79: empty, 37% on Ga, 37% on S, 26% on Ta"], "r²SCAN+rVV10 with spin–orbit coupling": ["0.93 (×2): empty", "1.03 (×2): empty", "1.66 (×4): empty", "2.30 (×2): empty"]}, "charge_correction_eV": 3.12, "nearest_atoms": ["Ta 0.00 0.00 1.69", "S 1.89 -1.09 2.23", "S 0.00 2.19 2.24", "S -1.89 -1.10 2.23", "Ga 0.00 0.00 -1.04"]}, {"charge": 1, "method": "HSE06", "net_spin_μB": 1, "structure": "One Ta lies 0.41 Å outwards and 0.06 Å sideways from a site of Ga, with 3 S at 2.29 and 2.33 (×2) Å and 1 Ga at 2.69 Å.", "largest_moments_μB": ["Ta 0.73", "S 0.05"], "Bader_charges_e": ["Ta +1.65"], "one_electron_levels_in_the_gap_eV": {"HSE06": ["0.66: up, filled, 53% on Ta, 30% on S, 17% on Ga", "1.93: up, empty, 52% on Ta, 27% on S, 21% on Ga", "2.41 (×2): up, empty, 36% on S, 34% on Ta, 30% on Ga", "3.00: up, empty, 42% on Ga, 37% on S, 21% on Ta", "2.20: down, empty, 49% on Ta, 27% on S, 24% on Ga", "2.55 (×2): down, empty, 37% on Ta, 32% on Ga, 32% on S", "2.66: down, empty, 37% on S, 32% on Ga, 30% on Ta", "3.09: down, empty, 50% on Ga, 37% on S, 13% on Ta"], "r²SCAN+rVV10 with spin–orbit coupling": ["0.74: filled", "1.33: empty", "1.59: empty", "1.86: empty", "1.95: empty", "2.00: empty", "2.08: empty", "2.17: empty", "2.55: empty", "2.61: empty"]}, "charge_correction_eV": 0.79, "nearest_atoms": ["Ta 0.00 0.00 1.68", "Ga -0.04 0.02 -1.02", "S 1.90 -1.11 2.30", "S -0.09 2.22 2.37", "S -1.97 -1.04 2.37"]}, {"charge": 0, "method": "HSE06", "net_spin_μB": 2, "structure": "One Ta lies 0.40 Å outwards from a site of Ga, with 3 S at 2.37 Å and 1 Ga at 2.66 Å.", "largest_moments_μB": ["Ta 1.41", "Ga 0.08", "S 0.07", "S 0.07", "S 0.07"], "Bader_charges_e": ["Ta +1.46"], "one_electron_levels_in_the_gap_eV": {"HSE06": ["1.19 (×2): up, filled, 56% on Ta, 26% on S, 17% on Ga", "2.76 (×2): up, empty, 36% on Ga, 35% on S, 30% on Ta", "3.01 (×2): down, empty, 45% on Ga, 34% on S, 20% on Ta", "3.18 (×2): down, empty, 45% on Ga, 32% on S, 23% on Ta"], "r²SCAN+rVV10 with spin–orbit coupling": ["1.20: filled", "1.28: filled", "2.25: empty", "2.31: empty", "2.46: empty", "2.53: empty", "2.65 (×2): empty"]}, "nearest_atoms": ["Ta 0.00 0.00 1.68", "Ga 0.00 0.00 -0.98", "S 1.95 -1.12 2.43", "S 0.00 2.25 2.43", "S -1.95 -1.13 2.43"], "next_states_found": [{"higher_by_eV": {"HSE06": 0.58}, "net_spin_μB": 0, "structure": "One Ta lies 0.51 Å outwards and 0.50 Å sideways from a site of Ga, with 3 S at 2.24, 2.33 and 2.45 Å and 3 Ga at 2.73, 2.85 and 3.43 Å. Of the host's atoms, these have drawn apart: Ga–S from 2.33 to 3.04 Å."}]}, {"charge": -1, "method": "HSE06", "net_spin_μB": 1, "structure": "One S lies 0.91 Å outwards and 0.51 Å sideways from a site of S, with 1 Ta at 2.25 Å and 1 Ga at 2.40 Å. From it, that site's other neighbours are 1 Ga at 3.13 Å. One Ta lies 0.59 Å outwards and 0.64 Å sideways from a site of Ga, with 3 S at 2.25, 2.41 and 2.51 Å and 3 Ga at 2.74, 2.79 and 3.13 Å. Those two sites are 2.34 Å apart.", "largest_moments_μB": ["Ta 0.68"], "Bader_charges_e": ["S -0.87", "Ta +1.50"], "one_electron_levels_in_the_gap_eV": {"HSE06": ["0.09: up, filled, 64% on S, 36% on Ga", "0.20: up, filled, 60% on S, 35% on Ga", "1.07: up, filled, 40% on Ga, 32% on S, 28% on Ta", "1.41: up, filled, 42% on Ta, 32% on S, 26% on Ga", "2.61: up, empty, 43% on Ta, 30% on S, 28% on Ga", "0.10: down, filled, 64% on S, 36% on Ga", "0.23: down, filled, 58% on S, 36% on Ga, 6% on Ta", "1.19: down, filled, 46% on Ga, 35% on S, 19% on Ta", "2.74: down, empty, 37% on Ga, 32% on Ta, 31% on S", "3.04: down, empty, 36% on Ta, 32% on Ga, 32% on S"], "r²SCAN+rVV10 with spin–orbit coupling": ["0.10 (×2): filled", "0.23: filled", "0.26: filled", "0.97: filled", "1.06: filled", "1.32: filled", "2.02: empty", "2.14: empty", "2.27: empty", "2.78: empty"]}, "charge_correction_eV": 0.77, "nearest_atoms": ["S 0.58 -0.67 3.26", "Ta -0.58 0.67 1.88", "Ga -1.00 0.79 -0.82", "Ga 2.07 1.00 1.08", "Ga 0.54 -2.22 1.42", "S -2.93 -0.13 2.24", "S -1.14 2.98 2.32", "S 2.43 -3.33 2.28", "S -1.24 -3.39 2.36", "S 4.01 -0.10 2.20", "Ga -4.77 0.89 1.26", "Ga -2.99 3.98 1.27", "Ga -2.99 -2.26 1.30"], "next_states_found": [{"higher_by_eV": {"HSE06": 0.02}, "net_spin_μB": 3, "structure": "One Ta lies 0.39 Å outwards and 0.32 Å sideways from a site of Ga, with 3 S at 2.36 and 2.44 (×2) Å and 3 Ga at 2.62 and 3.33 (×2) Å."}, {"higher_by_eV": {"HSE06": 0.29}, "net_spin_μB": 1, "structure": "One Ta lies 0.41 Å outwards and 0.08 Å sideways from a site of Ga, with 3 S at 2.39 (×2) and 2.41 Å and 2 Ga at 2.59 and 3.47 Å."}]}, {"charge": -2, "method": "HSE06", "net_spin_μB": 2, "structure": "One S lies 1.24 Å outwards and 0.54 Å sideways from a site of S, with 1 Ta at 2.23 Å and 1 Ga at 2.58 Å. From it, that site's other neighbours are 1 Ga at 3.32 Å. One Ta lies 0.68 Å outwards and 0.72 Å sideways from a site of Ga, with 3 S at 2.23, 2.50 and 2.54 Å and 3 Ga at 2.74, 2.80 and 2.82 Å. Those two sites are 2.33 Å apart.", "largest_moments_μB": ["Ta 1.16", "Ga 0.15", "Ga 0.10", "S 0.08", "S 0.05", "S 0.05"], "Bader_charges_e": ["S -0.88", "Ta +1.41"], "one_electron_levels_in_the_gap_eV": {"HSE06": ["0.02: up, filled, 62% on S, 37% on Ga", "0.07: up, filled, 62% on S, 37% on Ga", "0.24: up, filled, 64% on S, 36% on Ga", "0.46: up, filled, 54% on S, 38% on Ga, 8% on Ta", "1.19: up, filled, 46% on Ga, 36% on S, 18% on Ta", "1.55: up, filled, 34% on Ga, 33% on S, 32% on Ta", "1.74: up, filled, 53% on Ta, 28% on S, 19% on Ga", "0.03 (×2): down, filled, 62% on S, 37% on Ga", "0.07 (×2): down, filled, 62% on S, 37% on Ga", "0.26: down, filled, 64% on S, 36% on Ga", "0.58: down, filled, 52% on S, 40% on Ga, 7% on Ta", "1.38: down, filled, 49% on Ga, 36% on S, 15% on Ta", "2.83: down, empty, 45% on Ga, 34% on S, 21% on Ta"], "r²SCAN+rVV10 with spin–orbit coupling": ["0.01 (×2): filled", "0.07 (×4): filled", "0.25 (×2): filled", "0.56 (×2): filled", "1.10: filled", "1.13: filled", "1.65: filled", "1.75: filled", "2.40: empty", "2.50: empty"]}, "charge_correction_eV": 3.17, "nearest_atoms": ["S 0.28 -0.56 3.59", "Ta -0.73 0.62 1.99", "Ga -1.14 0.86 -0.76", "Ga 0.33 -1.93 1.41", "Ga 1.84 1.05 1.15", "S -1.25 3.04 2.34", "S -3.14 -0.07 2.35", "S 3.87 0.01 2.21", "S -1.40 -3.28 2.34", "S 2.22 -3.14 2.28", "Ga -3.08 4.04 1.31", "Ga -4.90 0.97 1.29", "Ga -3.15 -2.13 1.31"], "next_states_found": [{"higher_by_eV": {"HSE06": 0.67}, "net_spin_μB": 4, "structure": "One Ta lies 0.29 Å outwards and 0.09 Å sideways from a site of Ga, with 3 S at 2.44 (×2) and 2.46 Å and 3 Ga at 2.59, 3.41 and 3.43 Å."}]}], "lowest_neutral_shapes_of_the_search": [{"method": "r²SCAN+rVV10, roughly, in the small cell", "above_the_lowest_eV": 0.0, "net_spin_μB": 2, "structure": "One Ta lies 0.38 Å outwards from a site of Ga, with 3 S at 2.36 Å and 1 Ga at 2.63 Å."}, {"method": "r²SCAN+rVV10, roughly, in the small cell", "above_the_lowest_eV": 0.47, "net_spin_μB": 0, "structure": "One Ta lies 0.50 Å outwards and 0.49 Å sideways from a site of Ga, with 3 S at 2.25, 2.32 and 2.44 Å and 4 Ga at 2.70, 2.83, 3.40 and 3.50 Å. Of the host's atoms, these have drawn apart: Ga–S from 2.33 to 2.99 Å."}, {"method": "r²SCAN+rVV10, roughly, in the small cell", "above_the_lowest_eV": 0.55, "net_spin_μB": 0, "structure": "One Ta lies 0.43 Å outwards and 0.37 Å sideways from a site of Ga, with 3 S at 2.30 (×2) and 2.42 Å and 3 Ga at 2.63, 3.21 and 3.32 Å."}], "run_times": ["r²SCAN+rVV10 single point in our DFT code (48 atoms): 14 s on 4 vCPUs (AMD EPYC).", "r²SCAN+rVV10 rough relaxations of the search, up to eight in turn, in our DFT code, 24 runs (48 atoms): 59 to 2,184 s each on 4 vCPUs (AMD EPYC 9755).", "relaxations with a learned potential, and not DFT (48 atoms): 7 s on one shared H100.", "r²SCAN+rVV10 single point in our DFT code, 7 runs (144 atoms): 38 to 241 s each on 16 vCPUs (AMD EPYC, AMD EPYC 9755, Intel Xeon 6975P-C).", "r²SCAN+rVV10 relaxation in our DFT code, 9 runs (144 atoms): 181 to 836 s each on 16 vCPUs (AMD EPYC 9755, Intel Xeon Platinum 8488C).", "HSE06 single point in our DFT code (144 atoms): 14 s on one H200.", "HSE06 relaxation in our DFT code, 16 runs (144 atoms): 13 to 52 s each on one H100.", "HSE06 search for a lower electronic state in our DFT code, 6 runs (144 atoms): 41 to 66 s each on one H100.", "r²SCAN+rVV10 search for a lower electronic state in our DFT code, 5 runs (144 atoms): 534 to 755 s each on 16 vCPUs (AMD EPYC 9755).", "screened hybrid single point in our DFT code (144 atoms): 35 s on one H200.", "screened hybrid single point with a search for a lower electronic state in our DFT code, 5 runs (144 atoms): 50 to 166 s each on one H100.", "rev-vdW-DF2 single point in our DFT code (144 atoms): 43 s on 16 vCPUs (AMD EPYC).", "rev-vdW-DF2 relaxation with a search for a lower electronic state in our DFT code, 5 runs (144 atoms): 157 to 727 s each on 16 vCPUs (AMD EPYC 9755).", "r²SCAN+rVV10 spin–orbit single point in our DFT code (144 atoms): 12 s on one H200.", "r²SCAN+rVV10 spin–orbit single point with a search for a lower electronic state in our DFT code, 5 runs (144 atoms): 23 to 87 s each on one H100."]}